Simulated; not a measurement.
{"formula": "Sr2AgAu3As4", "space_group": "P-4m2", "property": "relaxed structure and formation energy", "method": {"name": "r²SCAN", "program": "dft", "known_error": "On compounds other than oxides and halides in our tests, it missed measured formation enthalpies by 0.06 eV per atom and volumes by 1.6% on average. Its competing phases and elements may have used any of our builds. Put on one zero, their energies agreed within 0.13 meV per atom in nine of ten, but about one magnetic run in fifty ended in another state."}, "notes": ["A learned potential took the relaxation's first steps, and DFT finished it. No distortion of lower symmetry was looked for, except any that an order of spins or orbitals brings, so the crystal may be unstable against one.", "The values with spin–orbit coupling rest on a further run, with no atom moved. All the others leave it out.", "The hull is built from a list of measured and predicted phases of these elements, in the same method. Most of those were relaxed by a learned potential and then loosely by DFT, which in a few left the potential's cell as it was.", "In our tests the cohesive energies of 22 transition metals missed by 0.4 eV per atom on average, and a compound carries its elements' errors in proportion.", "The states at the Fermi level are averaged over about 0.1 eV.", "A label such as Au1 counts that element's sites, in the structure's order.", "The formation energy is relative to fcc Sr (ferromagnetic in r²SCAN, unlike the real metal; the moments lower that metal by about 8 meV per Sr atom), fcc Ag, fcc Au and black As (not its usual form).", "Our list of phases has no other structure of this formula, so none was compared."], "values": {"formation_energy_eV_per_atom": -0.561, "energy_above_hull_meV_per_atom": 92, "cohesive_energy_eV_per_atom": 3.38, "band_gap_eV": 0.0, "states_at_fermi_level_per_eV_per_atom": 0.36, "unenhanced_sommerfeld_coefficient_mJ_per_K2_per_mol_of_atoms": 0.85, "density_g_per_cm3": 8.78, "volume_Å3_per_atom": 22.2, "magnetic_order": "none", "formation_energy_with_spin_orbit_eV_per_atom": -0.569, "band_gap_with_spin_orbit_eV": 0.0, "states_at_fermi_level_with_spin_orbit_per_eV_per_atom": 0.36, "dimensions_of_bonding": 3, "is_polar": false, "nearest_neighbours_Å": {"Au–As": 2.52, "Ag–As": 2.71, "Sr–As": 3.42}, "neighbours": {"Sr": "8 As (4 at 3.42 and 4 at 3.55 Å), 6 Au (4 at 3.46 and 2 at 3.51 Å) and 2 Ag at 3.51 Å [1 more As at 4.17 Å]", "Ag": "4 As at 2.71 Å, 4 Au at 3.20 Å and 4 Sr at 3.51 Å [AgAs₄ tetrahedron]", "Au1": "4 As at 2.71 Å, 4 Ag at 3.20 Å and 4 Sr at 3.51 Å [AuAs₄ tetrahedron]", "Au2": "5 As (1 at 2.52 and 4 at 2.67 Å) [distorted AuAs₅ square pyramid]", "As1 and As2": "4 Au at 2.67 Å and 4 Sr at 3.55 Å", "As3": "3 Au (1 at 2.52 and 2 at 2.71 Å), 2 Ag at 2.71 Å and 4 Sr at 3.42 Å"}, "lowest_mixture_of_other_formulas": [{"formula": "SrAuAs", "space_group": "P6_3/mmc", "share_of_atoms": 0.6, "formation_energy_eV_per_atom": -1.062, "structure_is_from": "the Materials Project"}, {"formula": "Au2As3", "space_group": "C2/m", "share_of_atoms": 0.167, "formation_energy_eV_per_atom": -0.048, "structure_is_by_analogy": true}, {"formula": "Ag3Au", "space_group": "Pm-3m", "share_of_atoms": 0.133, "formation_energy_eV_per_atom": -0.059, "structure_is_from": "the Materials Project"}, {"formula": "As", "share_of_atoms": 0.1}], "energy_above_that_mixture_meV_per_atom": 92}, "structure": {"cell": {"a": 4.524, "c": 10.847}, "sites": [["Sr", "2g", 0, 0.5, 0.2477], ["Ag", "1a", 0, 0, 0], ["Au", "1b", 0.5, 0.5, 0], ["Au", "2g", 0, 0.5, 0.6305], ["As", "1c", 0.5, 0.5, 0.5], ["As", "1d", 0, 0, 0.5], ["As", "2g", 0, 0.5, 0.8629]], "relaxed_in": "r²SCAN", "before_relaxation": {"source": "a calculated one from the Alexandria database", "space_group": "P-4m2", "cell": {"a": 4.562, "c": 10.958}, "sites": [["Sr", "2g", 0, 0.5, 0.2498], ["Ag", "1a", 0, 0, 0], ["Au", "1b", 0.5, 0.5, 0], ["Au", "2g", 0, 0.5, 0.6322], ["As", "1c", 0.5, 0.5, 0.5], ["As", "1d", 0, 0, 0.5], ["As", "2g", 0, 0.5, 0.8641]]}}, "notes_on_the_results": {"notes": ["Through its 8 As, Sr shares faces with 4 Sr and 5 Au, edges with 4 Sr, 2 Ag and 2 Au, and corners with 4 Sr, 4 Ag and 8 Au. Through its 4 As, Ag shares edges with 4 Sr and 4 Au, and corners with 8 Sr, 4 Ag (Ag–As–Ag 113°) and 4 Au. Through its 4 As, Au1 shares edges with 4 Sr and 4 Ag, and corners with 8 Sr and 8 Au (Au–As–Au 113 to 123°). Through its 5 As, Au2 shares faces with 5 Sr, edges with 4 Au, and corners with 4 Sr, 2 Ag and 6 Au (Au–As–Au 116 to 123°).", "No lower state came from starting with parallel spins."]}, "run_times": {"relaxation_and_ground_state": ["The learned potential PET-MAD, first guess at the structure, which DFT may not use (10 atoms): 11 s on 4 vCPUs (AMD EPYC).", "r²SCAN single point, 5 runs (10 atoms): from 14 s (144 k-points, light settings) to 28 s (384 k-points) on 4 vCPUs (AMD EPYC), summing to 1.8 min.", "r²SCAN relaxation (10 atoms, 196 k-points, 9 steps): 20 s on 16 vCPUs (AMD EPYC).", "r²SCAN single point with band energies (10 atoms, 196 k-points, bands at 121 k-points): 29 s on 16 vCPUs (AMD EPYC).", "r²SCAN single point with density of states (10 atoms, 147 k-points, 1,176-point k-mesh for the density of states): 17 s on 16 vCPUs (AMD EPYC).", "r²SCAN+SOC single point with density of states (10 atoms, 147 k-points, 1,176-point k-mesh for the density of states): 45 s on 16 vCPUs (AMD EPYC).", "Together these used 37 vCPU-minutes."]}}